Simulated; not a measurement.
{"formula": "RbZn(HSeO3)2Cl", "space_group": "P2/c", "property": "point defect", "of": {"defect": "Cl vacancy"}, "method": {"name": "DD-RSH-CAM supercell at one k-point, with the atoms held where r²SCAN left them after a search in PBEsol, and corrected for its size", "program": "VASP 6.6.1, with our DFT code for the band gap and the permittivities, and pydefect 0.10.1 for the correction", "known_error": "Seven anion vacancies' levels were 0.2 eV from measured ones on average."}, "notes": ["Charges from +1 to −1 were calculated, in a supercell of 104 atoms whose images lie 12.3 Å apart. There, at one mean-value k-point, away from Γ, VASP relaxed five defect structures with PBEsol, and then, with r²SCAN, the best at each charge that the defect held. A relaxation stops, often at its first step in the second functional, once it is predicted to gain under 4 meV more in the first or 8 meV in the second, and that gain is counted. One that runs out of steps may have up to 50 meV left. The size correction (after Kumagai and Oba) uses a static permittivity of 4.5 to 8.0 by axis.", "Only the nearest neighbours are listed, so longer bonds may be left out.", "The remaining notes are on the crystal's structure and ground state.", "The gap in r²SCAN is typically 20 to 30% too narrow, by our tests."], "caution": "Some of these results are doubtful; see the notes after them.", "values": {"host_band_gap_eV": 8.04, "stable_charges": [1, 0, -1], "transition_levels": [{"charges": "+1/0", "above_valence_band_eV": 5.87, "below_conduction_band_eV": 2.18}, {"charges": "0/-1", "above_valence_band_eV": 6.0, "below_conduction_band_eV": 2.04}]}, "structure": {"cell": {"a": 6.426, "b": 6.157, "c": 10.733, "beta": 103.28}, "sites": [["Rb", "2e", 0, 0.1628, 0.25], ["Zn", "2f", 0.5, 0.5605, 0.25], ["H", "4g", 0.0687, 0.341, 0.589], ["Se", "4g", 0.2954, 0.311, 0.9886], ["Cl", "2f", 0.5, 0.9338, 0.25], ["O", "4g", 0.0326, 0.2155, 0.926], ["O", "4g", 0.2463, 0.4523, 0.1157], ["O", "4g", 0.3135, 0.491, 0.3835]], "relaxed_in": "r²SCAN", "starting_structure": "a measured one from the Crystallography Open Database"}, "ground_state": {"method": "r²SCAN", "program": "our DFT code", "energy_above_hull_meV_per_atom": 0, "magnetic_order": "none"}, "notes_on_the_results": {"notes": ["VASP then ran DD-RSH-CAM on three of the defect's structures and on the perfect cell, with the atoms held. Those are the states that were stable in r²SCAN or might become so, and the hybrid hasn't tested any other charge. The valence-band top is the perfect cell's highest level, moved by r²SCAN's step from its k-point to the true top, and the gap of 8.0 eV is DD-RSH-CAM's by our DFT code. DD-RSH-CAM's share of exact exchange falls from 100% at short range to 36% at long range, which is the inverse of the crystal's electronic permittivity, and is half way between at 0.4 Å.", "As the Fermi level rises through the gap, the defect's charge goes from +1 to 0, then −1. (+1/0) lies 5.87 eV above the valence-band top and 2.18 eV below the conduction-band bottom. (0/−1) lies 6.00 eV above the valence-band top and 2.04 eV below the conduction-band bottom.", "Counting from the valence-band top, the study from r²SCAN's energies, in HSE06's gap of 5.9 eV, has (+1/0) at 4.18 eV; (0/−1) at 4.25 eV. That puts (+1/0) 1.72 eV and (0/−1) 1.65 eV below HSE06's conduction-band bottom.", "At a charge of +1, one Zn atom nearby moves 1.1 Å away from the site, and then has 4 O at 1.98 to 2.06 Å and 1 Cl at 2.61 Å. At a charge of 0, with one unpaired electron and 59% of the atoms' spin on one Zn, its nearest Zn (at first 2.30 Å away) moves about 0.2 Å inwards. At a charge of −1, one Zn atom nearby moves 1.1 Å towards the site, and then has 4 O at 2.55 to 2.90 Å and 2 H at 2.95 to 2.99 Å.", "The charge 0 is stable by only 0.06 eV, which is within this method's error, so it may not be stable at all. In the study in r²SCAN, the last electron at a charge of −1 is bound hardly more deeply, if at all, than one that traps itself in the perfect crystal, which gains 1.85 eV with its self-interaction avoided. So it may belong or pass to the host, and that charge may not be stable. In our tests on nine oxides of Zn, Cd or main-group metals, DD-RSH-CAM's gap was always wider than the measured one, by 0.7 eV on average. So this gap may be too wide, and levels may lie nearer one edge or both than is given."]}, "run_times": {"this_property": ["Our DFT code, r²SCAN DFPT permittivity and Born charges with their ground state (26 atoms, 24 k-points, further k-points of its own for the field's response): 22 s on 16 vCPUs (AMD EPYC).", "Our DFT code, RPA@r²SCAN dielectric matrix at one q-point with its ground state (26 atoms, 2 k-points, 1,724 empty bands, 150 eV screening cutoff): 92 s on 16 vCPUs (Intel Xeon).", "Our DFT code, DD-RSH-CAM single point (26 atoms, 12 k-points): 2.5 min on 16 vCPUs (Intel Xeon).", "Our DFT code, DD-RSH-CAM's screened stand-in single point with band energies (26 atoms, 12 k-points, bands at 1 k-point): 1.8 min on 16 vCPUs (Intel Xeon).", "Our DFT code, r²SCAN single point (26 atoms, 24 k-points): 14 s on 4 vCPUs (Intel Xeon).", "Our DFT code, HSE06 single point with band energies (26 atoms, 12 k-points, bands at 1 k-point): 61 s on 16 vCPUs (Intel Xeon).", "Our DFT code, r²SCAN single point with band energies (26 atoms, 48 k-points, bands at 4 k-points): 13 s on 16 vCPUs (Intel Xeon).", "Our DFT code, r²SCAN DFPT Γ-point phonons, permittivity and Born charges with their ground state (26 atoms, 24 k-points, further k-points of its own for the field's response): 77 s on 16 vCPUs (Intel Xeon).", "pydefect, finite-size charge corrections, 6 runs: 2 to 4 s each on 4 vCPUs, summing to 14 s.", "Its runs, timed or not, include those on the perfect crystal, and the semilocal search for the defect's structures."]}}